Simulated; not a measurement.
{"material": "Fm-3m NdSb(100) on P2₁3 CoSi(100)", "family": "joints between two conductors", "design": {"substrate": "CoSi", "film": "NdSb", "fit": 1}, "method": "One abrupt interface between two stoichiometric slabs in vacuum, at 0 K, with the film strained to the substrate. Indices are on the axes of each space group's standard setting. Each crystal was relaxed beforehand in r²SCAN+rVV10 in VASP. The learned potential PET-MAD ranked its faces and endings, and with D3 chose the arrangement, and but for magnetic metals and some other magnets set the film's thinning and inner displacements and each slab's far face, which DFT holds as they are. r²SCAN+rVV10 in our DFT code (PAW, 480 eV, dipole correction) relaxed up to 6 Å on each side of the interface, and the same atoms of each slab alone, for up to three pairs of endings. The values are those of the pair with the highest work of separation less the cost of its two cuts, which is the potential's less what the bare slabs gain in DFT.", "check_against_measurements": {"summary": "The works were compared with published values for 30 pairs. The 6 pairs of solid elements, whose values rest on estimated surface energies, were 0.27 J/m² off (root mean square), but the 24 of a metal on a carbide, nitride or boride, mostly measured as liquid drops and then raised by 28% (the median by which the solid metals' calculated surface energies exceed their liquids' measured surface tensions), were 1.3 J/m² too high on average, and their differences hardly beat predicting none (1.15 against 1.26 J/m²). The work functions of 41 faces, nearly all of elements, were 0.31 eV off, and 0.11 eV too low on average. Works between other compounds, and the distance, are unchecked. About a fifth of the library was added after this comparison: most of its magnets, ordered alloys and semimetals, every crystal of over 24 atoms, and those with Pr, Nd or a noble gas.", "properties": {"work of separation": {"bar": "missed, with an error in a change of 1.18 J/m², against a bar of 0.45 and 1.44 for predicting no change", "least_change_taken_as_resolved": "1.45 J/m²"}, "contact potential": {"bar": "missed, with an error in a change of 0.41 eV, against a bar of 0.30 and 0.82 for predicting no change", "least_change_taken_as_resolved": "0.45 eV"}}}, "warnings": ["The 4f electrons of Nd are held in the core, as for a trivalent atom, by pslibrary's PAW files with an added f projector that was set by agreement with VASP.", "Nothing tests how far the two crystals would react in time, or whether this interface could be grown. Other faces, endings or oxygen contents can give very different values."], "caution": "Some of these results are doubtful; see the notes after them.", "substrate": {"formula": "CoSi", "space_group": "P2_13", "lattice_lengths_A": [4.376, 4.376, 4.376], "face": "(100)", "cells_in_the_ending": 1, "outer_planes_before_relaxing": "CoSi, CoSi at 0.9 Å, CoSi at 2.2 Å", "on_the_relaxed_bare_face": "each element's outermost atom lies at a depth of 0.0 Å for Si and 0.0 Å for Co", "bare_work_function_eV": 4.6}, "film": {"formula": "NdSb", "space_group": "Fm-3m", "lattice_lengths_A": [6.386, 6.386, 6.386], "face": "(100)", "cells_in_the_ending": 1, "outer_planes_before_relaxing": "NdSb, NdSb at 3.2 Å", "on_the_relaxed_bare_face": "each element's outermost atom lies at a depth of 0.0 Å for Sb and 0.2 Å for Nd", "note": "The lattice lengths are the unstrained crystal's, and the bare levels the strained film's.", "bare_work_function_eV": 3.96}, "fit": "1 cell of NdSb(100) on 1 of CoSi(100), with [01-1] along [010], in 19.1 Å² and 32 atoms; the film is strained by −3.1% and −3.1% in the plane and +0.5% along its normal", "values": {"work_of_separation_J_per_m2": 2.24, "shortest_distance_across_A": 2.61, "contact_potential_eV": -0.64}, "standard_errors": {}, "definitions": {"work_of_separation_J_per_m2": "The energy to part the interface into two relaxed slabs, with the film still strained.", "shortest_distance_across_A": "The shortest distance between an atom of the substrate and one of the film.", "contact_potential_eV": "The film's work function less the substrate's, on the bare faces that join."}, "search": ["the learned potential PET-MAD, with D3's dispersion, relaxed 32 placings, and has a work of separation of 2.43 J/m² for this one", "CoSi ends, before relaxing and in one cell of its face, in CoSi, CoSi at 0.9 Å, CoSi at 2.2 Å", "NdSb ends, before relaxing and in one cell of its face, in NdSb, NdSb at 3.2 Å", "the potential has no spin, and was given La in place of Nd"], "other_endings": [], "bonding": "shortest distance across 2.61 Å (Sb–Co, the film's atom first); contacts within 1.17 times their covalent radii and 0.7 Å of both atoms' shortest: Sb–Co 5.2 per nm² at 2.61 Å, Sb–Si 5.2 per nm² at 2.81 Å, Nd–Co 10.4 per nm² at 3.03–3.20 Å, Nd–Si 15.7 per nm² at 3.14–3.32 Å", "structure": {"cell_A": [[4.376, 0.0, 0.0], [0.0, 4.376, 0.0], [0.0, 0.0, 38.4]], "symbols": "Co Si Si Co Co Si Si Co Co Si Si Co Co Si Si Co Co Si Si Co Co Si Si Co Nd Sb Nd Sb Nd Sb Nd Sb", "substrate_atoms": 24, "positions_from_the_learned_potential_A": [[0.47, 1.76, 7.32], [2.67, 2.56, 7.25], [0.42, 3.94, 7.9], [2.64, 0.42, 8.13], [1.74, 2.65, 9.41], [3.97, 1.77, 9.4], [1.77, 0.41, 10.21], [3.92, 3.9, 10.29], [0.46, 1.72, 11.54], [2.6, 2.59, 11.58], [0.41, 3.97, 12.4], [2.64, 0.46, 12.44], [1.73, 2.64, 13.72], [3.97, 1.78, 13.77], [1.78, 0.4, 14.58], [3.92, 3.91, 14.62], [0.46, 1.71, 15.87], [2.6, 2.59, 15.94], [0.4, 3.96, 16.76], [2.65, 0.46, 16.78], [1.71, 2.62, 18.03], [3.94, 1.78, 18.21], [1.72, 0.38, 18.9], [3.91, 3.95, 18.93], [3.08, 0.16, 30.98], [0.89, 2.35, 31.15], [0.9, 2.34, 27.79], [3.08, 0.15, 27.77], [3.08, 0.17, 24.53], [0.89, 2.36, 24.5], [0.9, 2.4, 21.15], [3.09, 0.2, 21.33]], "relaxed_positions_A": [[0.47, 1.76, 7.32], [2.67, 2.56, 7.25], [0.42, 3.94, 7.9], [2.64, 0.42, 8.13], [1.74, 2.65, 9.41], [3.97, 1.77, 9.4], [1.77, 0.41, 10.21], [3.92, 3.9, 10.29], [0.46, 1.72, 11.54], [2.6, 2.59, 11.58], [0.41, 3.97, 12.4], [2.64, 0.46, 12.44], [1.73, 2.64, 13.72], [3.97, 1.78, 13.77], [1.78, 0.41, 14.58], [3.92, 3.92, 14.63], [0.46, 1.71, 15.91], [2.6, 2.59, 15.96], [0.39, 3.96, 16.78], [2.63, 0.45, 16.82], [1.7, 2.61, 18.07], [3.93, 1.79, 18.23], [1.7, 0.39, 18.93], [3.88, 3.95, 18.96], [3.1, 0.2, 30.89], [0.91, 2.38, 31.06], [0.91, 2.38, 27.7], [3.1, 0.19, 27.68], [3.1, 0.19, 24.51], [0.91, 2.38, 24.47], [0.91, 2.44, 21.17], [3.11, 0.24, 21.36]], "largest_force_eV_per_A": 0.016}, "notes_on_the_results": {"warnings": ["NdSb has few states at its Fermi level, which its faces, strain or doping can therefore move, and it's calculated without spin–orbit coupling."]}, "run_times": ["structure search with the learned potential PET-MAD and D3 (32 atoms): 77 s on 16 vCPUs (Intel Xeon).", "r²SCAN+rVV10 relaxation of a slab in our DFT code, 3 runs (8 to 32 atoms): 32 to 113 s each on 16 vCPUs (AMD EPYC, Intel Xeon).", "r²SCAN+rVV10 single point of a slab in our DFT code, 3 runs (8 to 32 atoms): 22 to 217 s each on 16 vCPUs (Intel Xeon)."]}